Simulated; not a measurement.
{"formula": "InBi", "space_group": "P4/nmm", "property": "Seebeck coefficient against doping and temperature", "of": {"carriers": "holes"}, "method": {"name": "Boltzmann equation at a constant relaxation time, on HSE06's bands with spin–orbit coupling, as our own script fitted them to its levels and r²SCAN's", "program": "The DFT code and BoltzTraP2 26.3.1", "known_error": "In our tests on five undoped semimetals at 300 K, it had the wrong sign in two, and missed the measured coefficients by 8 to 79 μV/K, while it gave another, Fe₂VAl, a false gap of about 1 eV. In later tests with the DFT code on ScAs and WSi₂, whose bands overlap by over 1 eV, it had the right signs, and missed their small coefficients by up to 7 μV/K. Our only test on a doped crystal whose bands overlap by over 0.1 eV in r²SCAN was Cu₃SbSe₄, which is really a semiconductor, and there it missed measured coefficients by up to 370 μV/K."}, "notes": ["Each mass is that of one parabolic band with as many holes and the same conductivity or Seebeck coefficient. Those are of the holes alone, and count the undoped crystal's own among them.", "The values without an axis are for grains of all orientations side by side.", "While one sign of carrier conducts, the coefficient depends on how the relaxation time changes with energy, and not on its length. The second set of values has scattering in proportion to the density of states, which in doped crystals missed measurements by more, nearly always falling short, and sometimes had the wrong sign. Among undoped semimetals it had the measured sign in CoSi, NbP, NbAs, TaAs and ScAs, but on r²SCAN's bands not in Fe₂VAl.", "Doping only moves the Fermi level in the static crystal's bands, which is crude at 10²¹ per cm³. Phonon drag and polarons are left out, and whether the crystal can be so doped or so heated isn't calculated.", "The remaining notes are on the crystal's structure and ground state.", "A real form can lie above another if it is made at high pressure or temperature. DFT can also misrank two forms, as r²SCAN puts rutile above anatase, and hcp Co above bcc."], "caution": "Some of these results are doubtful; see the notes after them.", "values": {"net_doping_per_cm3": [1e+18, 1e+19, 1e+20, 1e+21], "seebeck_coefficient_microvolt_per_K": {"300 K": [35, 35, 33, 20], "600 K": [44, 45, 50, 41], "900 K": [43, 44, 51, 59]}, "seebeck_coefficient_with_scattering_by_density_of_states_microvolt_per_K": {"300 K": [13, 13, 14, -2], "600 K": [14, 14, 14, -6], "900 K": [17, 17, 16, -6]}, "seebeck_coefficient_by_axis_microvolt_per_K": {"a": {"300 K": [36, 36, 32, 20], "600 K": [43, 44, 48, 39], "900 K": [40, 41, 49, 57]}, "c": {"300 K": [35, 35, 34, 24], "600 K": [50, 50, 54, 47], "900 K": [53, 54, 61, 67]}}, "conductivity_over_relaxation_time_1e18_per_ohm_m_s": {"300 K": [64, 65, 75, 150], "600 K": [69, 69, 76, 150], "900 K": [77, 78, 82, 140]}, "conductivity_over_relaxation_time_by_axis_1e18_per_ohm_m_s": {"a": {"300 K": [77, 79, 90, 180], "600 K": [83, 83, 92, 170], "900 K": [93, 94, 99, 170]}, "c": {"300 K": [39, 39, 45, 93], "600 K": [41, 41, 46, 92], "900 K": [46, 46, 49, 89]}}, "undoped_seebeck_coefficient_microvolt_per_K": {"300 K": 35, "600 K": 44, "900 K": 43}, "undoped_seebeck_coefficient_with_scattering_by_density_of_states_microvolt_per_K": {"300 K": 13, "600 K": 13, "900 K": 17}, "undoped_seebeck_coefficient_by_axis_microvolt_per_K": {"a": {"300 K": 36, "600 K": 43, "900 K": 40}, "c": {"300 K": 35, "600 K": 50, "900 K": 53}}, "undoped_conductivity_over_relaxation_time_1e18_per_ohm_m_s": {"300 K": 64, "600 K": 69, "900 K": 77}, "undoped_conductivity_over_relaxation_time_by_axis_1e18_per_ohm_m_s": {"a": {"300 K": 77, "600 K": 83, "900 K": 93}, "c": {"300 K": 39, "600 K": 41, "900 K": 46}}, "undoped_carriers_of_each_sign_per_cm3": {"300 K": 2e+20, "600 K": 2.3e+20, "900 K": 2.9e+20}, "fermi_level_below_the_valence_band_top_eV": {"300 K": [0.32, 0.33, 0.35, 0.55], "600 K": [0.32, 0.32, 0.35, 0.54], "900 K": [0.31, 0.31, 0.34, 0.52]}, "conductivity_mass_in_electron_masses": {"300 K": [0.15, 0.15, 0.16, 0.24], "600 K": [0.17, 0.17, 0.18, 0.24], "900 K": [0.19, 0.19, 0.2, 0.26]}, "seebeck_mass_in_electron_masses": {"300 K": [0.86, 0.86, 0.84, 0.91], "600 K": [0.81, 0.81, 0.82, 0.92], "900 K": [0.84, 0.84, 0.85, 0.97]}, "highest_power_factor_over_relaxation_time_1e10_W_per_m_K2_s": {"300 K": 8.3, "600 K": 25, "900 K": 49}, "doping_at_that_power_factor_per_cm3": {"300 K": 4e+19, "600 K": 6e+20, "900 K": 1e+21}, "seebeck_coefficient_at_that_power_factor_microvolt_per_K": {"300 K": 35, "600 K": 46, "900 K": 59}, "overlap_of_these_bands_eV": 1.12}, "structure": {"origin_choice": 2, "cell": {"a": 4.863, "c": 5.157}, "sites": [["In", "2a", 0.75, 0.25, 0], ["Bi", "2c", 0.25, 0.25, 0.3667]], "relaxed_in": "r²SCAN+rVV10", "starting_structure": "a measured one from the Crystallography Open Database"}, "ground_state": {"method": "r²SCAN+rVV10", "program": "dft", "energy_above_hull_meV_per_atom": 12, "magnetic_order": "none"}, "notes_on_the_results": {"notes": ["The bands are r²SCAN's, corrected by a fit to HSE06's own levels at 80 k-points. Near the edges the fit misses a point that is left out of it by about 8 meV, on average.", "The bands have an overlap of 1.12 eV, against an overlap of 1.01 eV in r²SCAN with spin–orbit coupling. A narrow gap or an overlap can change much with the method, and these results with it.", "Within 0.3 eV of their top, the valence bands have maxima at Γ (one valley), at a point near k = (0.24, 0.24, 0) (4 valleys, 0.14 eV lower) and at a point near k = (0.25, 0, 0) (4 valleys, 0.27 eV lower). Here k is in the reciprocal axes of the conventional cell. Valleys with a barrier of under 15 meV between them count as one.", "BoltzTraP2 interpolated the bands from 741 k-points that symmetry leaves distinct, and misses further points in and around the overlap by about 7 meV.", "If the real crystal has a gap, even HSE06 may leave it too narrow or closed, since the structure was relaxed without one, which can move the bonds that set it.", "The undoped crystal's own electrons and holes change the coefficient by 10 μV/K or more up to 10²⁰ per cm³ at 300 K, up to 10²¹ at 600 K and up to 10²¹ at 900 K, and the second set's often at heavier doping and lower temperature too. Those values hang on the overlap, and on giving electrons and holes the same relaxation time.", "The undoped values hang on the overlap, and the coefficient above all on the assumption that electrons and holes have the same relaxation time.", "The highest power factor is sought among the dopings of 10¹⁷ to 10²¹ per cm³ that give the coefficient the carriers' own sign, and leave the Fermi level within 0.5 eV of the overlap. At 900 K it is still rising at one of those limits. At 300, 600 and 900 K its coefficient is under 100 μV/K in size, so the carriers' own conduction of heat would leave a poor thermoelectric.", "The remaining notes are on the crystal's structure and ground state.", "Its cell's c ends 8% longer than in the measured structure from which it began, which is beyond the usual error.", "The crystal lies 12 meV per atom above another structure of this formula, one from the Materials Project in space group F-43m."]}, "run_times": {"this_property": ["r²SCAN single point, 2 runs (4 atoms): 5 s (5×5×5 k-mesh) and 14 s (1,764 k-points) on 4 vCPUs (AMD EPYC).", "r²SCAN single point with band energies (4 atoms, 360 k-points, bands at 186 k-points): 17 s on 4 vCPUs (Intel Xeon).", "r²SCAN+SOC single point with band energies, 7 runs (4 atoms, 400 k-points): from 8 s (bands at 45 k-points) to 14 s (bands at 221 k-points) on 16 vCPUs (AMD EPYC), summing to 81 s.", "r²SCAN+SOC single point with band energies, 3 runs (4 atoms, 400 k-points): from 14 s (bands at 23 k-points) to 16 s (bands at 12 k-points) on 4 vCPUs (AMD EPYC), summing to 45 s.", "Gaussian-process model of a hybrid's correction to the bands, 4 runs: 1 to 2 s each on 4 vCPUs (Intel Xeon), summing to 6 s.", "HSE06+SOC single point with band energies, 3 runs (4 atoms, 54 k-points, light settings): from 3.8 min to 5.7 min (both of those: bands at 20 k-points) on 16 vCPUs, summing to 15 min.", "BoltzTraP2, band interpolation and Boltzmann transport (4 atoms, 8 bands, 741 irreducible k-points): 21 s on 4 vCPUs (Intel Xeon).", "BoltzTraP2, band interpolation and search for valleys (4 atoms, 8 bands, 741 irreducible k-points): 19 s on 4 vCPUs (Intel Xeon).", "Together these used 4.5 vCPU-hours."]}}